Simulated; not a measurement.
{"formula": "ZrGe2O6", "space_group": "C2/c", "property": "Seebeck coefficient against doping and temperature", "of": {"carriers": "electrons"}, "method": {"name": "Boltzmann equation at a constant relaxation time, on r²SCAN's bands with spin–orbit coupling", "program": "The DFT code and BoltzTraP2 26.3.1"}, "notes": ["BoltzTraP2 interpolated the bands from 176 k-points that symmetry leaves distinct, and misses further points near the edges by about 1 meV.", "Each mass is that of one parabolic band with as many electrons and the same conductivity or Seebeck coefficient.", "While one sign of carrier conducts, the coefficient depends on how the relaxation time changes with energy, and not on its length. The second set of values has scattering in proportion to the density of states, which in doped crystals missed measurements by more, nearly always falling short, and sometimes had the wrong sign.", "The highest power factor is sought among the dopings of 10¹⁷ to 10²¹ per cm³ that give the coefficient the carriers' own sign, and leave the Fermi level within 0.5 eV of the gap.", "Doping only moves the Fermi level in the static crystal's bands, which is crude at 10²¹ per cm³. Phonon drag and polarons are left out, and whether the crystal can be so doped or so heated isn't calculated.", "The remaining notes are on the crystal's structure and ground state.", "The gap in r²SCAN is typically 20 to 30% too narrow, by our tests."], "caution": "Some of these results are doubtful; see the notes after them.", "values": {"net_doping_per_cm3": [1e+18, 1e+19, 1e+20, 1e+21], "seebeck_coefficient_microvolt_per_K": {"300 K": [-511, -317, -152, -43], "600 K": [-623, -426, -236, -77], "900 K": [-675, -477, -282, -100]}, "seebeck_coefficient_with_scattering_by_density_of_states_microvolt_per_K": {"300 K": [-429, -236, -81, -31], "600 K": [-543, -347, -167, -52], "900 K": [-609, -412, -222, -68]}, "seebeck_coefficient_by_axis_microvolt_per_K": {"best conducting": {"300 K": [-515, -321, -154, -43], "600 K": [-625, -428, -238, -77], "900 K": [-676, -478, -282, -100]}, "second": {"300 K": [-514, -320, -154, -43], "600 K": [-626, -428, -239, -77], "900 K": [-677, -479, -284, -101]}, "third": {"300 K": [-459, -264, -96, -10], "600 K": [-554, -356, -169, -49], "900 K": [-617, -419, -228, -102]}}, "conductivity_over_relaxation_time_1e18_per_ohm_m_s": {"300 K": [0.034, 0.33, 3.1, 24], "600 K": [0.029, 0.29, 2.8, 22], "900 K": [0.025, 0.25, 2.5, 20]}, "conductivity_over_relaxation_time_by_axis_1e18_per_ohm_m_s": {"best conducting": {"300 K": [0.054, 0.53, 5.1, 39], "600 K": [0.047, 0.47, 4.5, 37], "900 K": [0.042, 0.42, 4.1, 34]}, "second": {"300 K": [0.041, 0.41, 3.9, 30], "600 K": [0.036, 0.36, 3.5, 29], "900 K": [0.032, 0.32, 3.2, 27]}, "third": {"300 K": [0.0059, 0.056, 0.37, 0.89], "600 K": [0.0031, 0.03, 0.24, 0.9], "900 K": [0.002, 0.02, 0.17, 0.92]}}, "fermi_level_above_the_conduction_band_bottom_eV": {"300 K": [-0.08, -0.02, 0.06, 0.23], "600 K": [-0.24, -0.12, 0.01, 0.23], "900 K": [-0.42, -0.23, -0.05, 0.21]}, "conductivity_mass_in_electron_masses": {"300 K": [0.84, 0.84, 0.91, 1.2], "600 K": [0.98, 0.98, 1.0, 1.3], "900 K": [1.1, 1.1, 1.1, 1.4]}, "seebeck_mass_in_electron_masses": {"300 K": [1.1, 1.2, 1.3, 1.4], "600 K": [1.4, 1.4, 1.4, 1.3], "900 K": [1.4, 1.4, 1.4, 1.2]}, "highest_power_factor_over_relaxation_time_1e10_W_per_m_K2_s": {"300 K": 7.7, "600 K": 19, "900 K": 27}, "doping_at_that_power_factor_per_cm3": {"300 K": 2e+20, "600 K": 3e+20, "900 K": 4e+20}, "seebeck_coefficient_at_that_power_factor_microvolt_per_K": {"300 K": -107, "600 K": -150, "900 K": -171}, "gap_of_these_bands_eV": 4.84}, "structure": {"cell": {"a": 10.239, "b": 9.358, "c": 5.659, "beta": 109.38}, "sites": [["Zr", "4e", 0, 0.1094, 0.25], ["Ge", "8f", 0.2014, 0.4182, 0.2507], ["O", "8f", 0.1159, 0.0618, 0.6303], ["O", "8f", 0.1339, 0.492, 0.9538], ["O", "8f", 0.1455, 0.2426, 0.23]], "relaxed_in": "r²SCAN", "starting_structure": "a calculated one from the Alexandria database"}, "ground_state": {"method": "r²SCAN", "program": "dft", "energy_above_hull_meV_per_atom": 69, "magnetic_order": "none"}, "notes_on_the_results": {"notes": ["The bands have a gap of 4.84 eV, against a gap of 4.84 eV without spin–orbit coupling.", "Within 0.3 eV of their bottom, the conduction bands have minima at Γ (one valley).", "The values without an axis are for grains of all orientations side by side. In so low a symmetry the axes are the conductivity's principal ones, which are found anew at each doping and temperature. It can conduct under 5% as well along the third as it does at best, so the coefficient there is of little use."], "on_the_method": {"known_error": "In our only tests with gaps over 1 eV in r²SCAN, on three oxides and TiCoSb, whose gaps reach 2.2 eV, it fell short of all 14 measured coefficients, typically by a third."}}, "run_times": {"this_property": ["r²SCAN+SOC single point with band energies, 3 runs (18 atoms, 36 k-points): from 26 s (bands at 41 k-points) to 47 s (bands at 121 k-points) on 16 vCPUs (AMD EPYC), summing to 1.7 min.", "BoltzTraP2, band interpolation and Boltzmann transport (18 atoms, 20 bands, 176 irreducible k-points): 9 s on 4 vCPUs (AMD EPYC).", "BoltzTraP2, band interpolation and search for valleys (18 atoms, 20 bands, 176 irreducible k-points): 4 s on 4 vCPUs (AMD EPYC).", "Together these used 28 vCPU-minutes."]}}